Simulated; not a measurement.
{"formula": "Tl2PaSb2Se6", "space_group": "C2/m", "property": "refractive index and optical absorption", "method": {"name": "r²SCAN+rVV10 by independent particles, moved to HSE06's gap, without excitons, local fields, phonons or spin–orbit coupling", "program": "dft", "known_error": "In our test on PbTe, whose gap spin–orbit coupling nearly closes, this method falsely made it a solar cell of 28% efficiency."}, "notes": ["Spin–orbit coupling, which is left out, splits a partly filled f shell, and may change the gap and this spectrum markedly.", "The onsets share the error of HSE06's gap. We have no test on such magnets, and in our tests on four magnetic dioxides of actinides HSE06 missed the measured gap by 0.3 eV on average.", "The remaining notes are on the crystal's structure and ground state.", "Few compounds of Pa have been made, so a missing competing phase is likelier than usual.", "A partly filled 5f shell has several states in r²SCAN, and a calculation can end in one that is up to 0.1 eV per atom above the lowest, with another gap and another ranking of the magnetic orders.", "r²SCAN puts the filled 5f levels of protactinium too high and the empty ones too low, so the real gap may be much wider than r²SCAN's.", "The ground state's band edges weren't searched for again with spin–orbit coupling, so its gap with that may be too wide. The ground state's two gaps alone don't show whether spin–orbit coupling has inverted the bands.", "With spin–orbit coupling a gap in r²SCAN+rVV10 is usually too narrow, unless the bands are inverted, so it needn't be nearer the real one than the gap without.", "r²SCAN+rVV10 can choose the wrong magnetic order, or give one to a crystal that really has none."], "caution": "Some of these results are doubtful; see the notes after them.", "values": {"refractive_index_at_long_wavelengths": 3.03, "electronic_permittivity": 9.2, "refractive_index_at_589_nm": 3.38, "refractive_index_at_589_nm_by_polarisation": {"at 40° from c": 3.18, "at 3° from b": 3.4, "at 23° from a": 3.53}, "birefringence_at_long_wavelengths": 0.216, "birefringence_at_589_nm": 0.349, "abbe_number": null, "onset_of_direct_absorption_at_1_per_μm_eV": 2.0, "onset_above_band_gap_eV": 0.14, "onset_of_direct_absorption_at_10_per_μm_eV": 3.19, "direct_absorption_at_589_nm_per_μm": 1.5, "efficiency_of_an_ideal_solar_cell_0.5_μm_thick_by_direct_absorption_percent": 14.9}, "structure": {"cell": {"a": 7.169, "b": 12.55, "c": 7.958, "beta": 107.79}, "sites": [["Tl", "4g", 0, 0.1649, 0], ["Pa", "2c", 0, 0, 0.5], ["Sb", "4h", 0, 0.3317, 0.5], ["Se", "4i", 0.2634, 0, 0.2899], ["Se", "8j", 0.236, 0.166, 0.7084]], "relaxed_in": "r²SCAN+rVV10", "starting_structure": "a calculated one from the Alexandria database"}, "ground_state": {"method": "r²SCAN+rVV10", "program": "dft", "energy_above_hull_meV_per_atom": 45, "magnetic_order": "antiferromagnetic"}, "notes_on_the_results": {"notes": ["Spin–orbit coupling takes much of r²SCAN+rVV10's gap, so this spectrum, which lacks it, may be far from the real one.", "Every transition is moved up by 1.32 eV, which makes the least direct gap 1.86 eV, as in HSE06. That is also its band gap.", "The transition across r²SCAN+rVV10's least direct gap is forbidden or nearly so: its Kane energy 2|p|²/m is under 0.01 eV. The first transition at that point whose mean Kane energy is 1 eV or more lies 1.47 eV higher.", "Some polarisation reaches 1 per μm at 1.98 eV, but from 2.68 to 3.02 eV none does, and only at 3.11 eV do they all. The first polarisation lies at 36° from a and the last at 49° from a, 79° apart. In between, the strongest absorption falls back to 0.57 per μm, at 2.95 eV.", "Up to 9 eV, the mean ε₂, smoothed by 0.1 eV, has peaks of 0.42 at 2.1 eV, 22 at 4.5 eV and 4.1 at 8.7 eV.", "Light of 589 nm lies above the direct gap, so the index there is the real part of a complex one, which we haven't tested and which can change fast with the wavelength. The mean index rises by 0.2514 from 656 to 486 nm, for an Abbe number of 9.5, which doesn't count, since the crystal absorbs at or near those wavelengths.", "Sunlight (AM1.5G) offers 18.1 mA/cm² above the band gap of 1.86 eV, of which a film 500 nm thick on a mirror, with no reflection at its front, absorbs 10.5. With only the radiative loss of a perfect absorber with that gap, a film's efficiency would be 14.9%. That is as uncertain as the absorption near the edge.", "The shift exceeds the gap that it corrects, so the strength of the absorption near the edge is uncertain. Where that absorption is strong, the index is uncertain too, even at long wavelengths. In a magnet one shift for all transitions is crude, and those within an ion's own shell, which colour many such crystals, are missing. With Tl and Pa, spin–orbit coupling could lower the edge by anything from almost nothing to about 1.2 eV, and no value from this spectrum is corrected for that. If p, d or f levels of Tl, Pa and Sb form a band edge, spin–orbit coupling mixes them, which can brighten a weak or forbidden transition, though not one that parity forbids, and can shrink the spread between polarisations. r²SCAN+rVV10 misplaces the f levels of Pa, so the transitions from or to them are unreliable.", "A weaker band lies below the main absorption, and the onset at 1 per μm may be either's.", "The remaining notes are on the crystal's structure and ground state.", "The ground state's moments on protactinium are the spins alone, without the orbital moments that spin–orbit coupling brings. The real moments on protactinium, and their order, may be quite different, or they may vanish."]}, "run_times": {"this_property": ["HSE06 single point with band energies, 2 runs (22 atoms, 12 k-points, bands at 7 k-points, spin-polarised): 14 to 20 min each on 32 vCPUs.", "PBEsol+U single point, 2 runs (22 atoms, 4 k-points, spin-polarised): 30 s to 2.5 min each on 4 vCPUs (Intel Xeon).", "PBEsol+U search for the lowest filling of the orbitals (22 atoms, 4 k-points, spin-polarised, light settings): 2.1 min on 4 vCPUs (Intel Xeon).", "r²SCAN+rVV10 single point with independent-particle optics, 2 runs (22 atoms, 60 k-points, spin-polarised): 6.2 min (1 k-point for the optics, 60 empty bands) and 1.8 h (143 empty bands, k·p interpolation between the k-points) on 16 vCPUs (Intel Xeon).", "Together these used 49 vCPU-hours."]}}